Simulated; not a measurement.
{"formula": "Sc2Te3", "space_group": "Immm", "property": "phonon spectrum", "method": {"name": "harmonic phonons by finite displacements in r²SCAN+rVV10", "program": "The DFT code for the forces and phonopy 4.13 for the interpolation, with our own scripts for the force constants and sums", "known_error": "In our tests of r²SCAN on insulators without moments, the highest optical frequency at Γ, without any longitudinal shift, was typically 1.3% from the measured one (91 crystals) and the entropy at 298 K 1.2% (62), with nine in ten within about 6 and 4%, but one soft polar mode was 30% too low."}, "notes": ["The force constants are from frozen waves at 5 distinct wavevectors, on a superlattice that is at least 8 Å across.", "The band gap in r²SCAN+rVV10 is too small for Born charges, so the LO–TO splitting is left out near Γ, and the top of each band of modes may be too low. So may the highest frequency, and any gap between the bands may be too wide or not be real.", "On a superlattice under 10 Å across the displacements may be off by 5% or more, since it has few of the long waves on which they rest.", "The sums over the modes are given whether or not the crystal survives to each temperature, and leave out anharmonicity and thermal expansion.", "An instability between the calculated wavevectors could be missed, as could a weak one to a uniform strain.", "The Debye temperature is that of a Debye spectrum with the same mean frequency, and can lie far from the usual one, which rests on the sound waves.", "The dispersion's lines are in the reciprocal axes of the conventional cell, and run from Γ up to the wave that doubles the primitive cell. A point with * is interpolated, which is least sure for the lowest branches, and can make a real mode imaginary. On a superlattice under 10 Å across, a low mode with * can be off by half or more, as one was in our test of HfVGe. Without the LO–TO splitting, its longitudinal modes may be too low at ζ = 0, and any interpolated point is less sure.", "Wavevectors q are in the reciprocal axes of the conventional cell.", "The values leave out spin–orbit coupling.", "The remaining notes are on the crystal's structure and ground state.", "With spin–orbit coupling a gap in r²SCAN+rVV10 is usually too narrow, so it needn't be nearer the real one than the gap without."], "caution": "Some of these results are doubtful; see the notes after them.", "values": {"has_imaginary_modes": false, "highest_frequency_cm-1": 260, "optical_frequencies_at_gamma_cm-1": [56, 77, 83, 90, 109, 136, 163, 174, 182, 183, 200, 243], "frequencies_at_zone_boundary_cm-1": {"q = (0, 1/2, 1/2)": [29, 48, 60, 69, 83, 103, 117, 133, 143, 168, 171, 177, 196, 238, 258], "q = (0, 0, 1)": [39, 48, 58, 58, 59, 80, 80, 100, 126, 166, 174, 183, 183, 245, 248], "q = (1/2, 1/2, 0)": [42, 77, 80, 86, 94, 112, 117, 137, 144, 168, 175, 178, 185, 226, 257], "q = (1/2, 0, 1/2)": [44, 70, 70, 71, 83, 87, 94, 113, 133, 173, 177, 180, 181, 210, 237]}, "dispersion_cm-1": {"(ζ, 0, 0)": {"ζ = 0": [0, 0, 0, 56, 77, 83, 90, 109, 136, 163, 174, 182, 183, 200, 243], "ζ = 1/4*": [37, 47, 55, 79, 81, 84, 89, 111, 113, 180, 181, 182, 194, 202, 221], "ζ = 1/2*": [44, 69, 72, 72, 74, 92, 94, 114, 132, 172, 178, 180, 184, 207, 238], "ζ = 3/4*": [46, 53, 63, 67, 76, 79, 96, 119, 123, 180, 181, 188, 205, 216, 216], "ζ = 1": [39, 48, 58, 58, 59, 80, 80, 100, 126, 166, 174, 183, 183, 245, 248]}, "(0, ζ, 0)": {"ζ = 0": [0, 0, 0, 56, 77, 83, 90, 109, 136, 163, 174, 182, 183, 200, 243], "ζ = 1/4*": [28, 28, 44, 75, 77, 93, 107, 119, 136, 165, 175, 176, 191, 214, 251], "ζ = 1/2*": [43, 48, 48, 69, 86, 103, 117, 131, 144, 168, 176, 178, 189, 237, 260], "ζ = 3/4*": [45, 56, 57, 61, 81, 83, 101, 126, 130, 167, 175, 177, 189, 242, 254], "ζ = 1": [39, 48, 58, 58, 59, 80, 80, 100, 126, 166, 174, 183, 183, 245, 248]}, "(0, 0, ζ)": {"ζ = 0": [0, 0, 0, 56, 77, 83, 90, 109, 136, 163, 174, 182, 183, 200, 243], "ζ = 1/4*": [13, 16, 23, 56, 76, 82, 88, 108, 135, 164, 174, 182, 183, 206, 245], "ζ = 1/2*": [25, 31, 42, 54, 73, 81, 83, 105, 131, 164, 174, 182, 183, 220, 249], "ζ = 3/4*": [34, 46, 51, 55, 67, 80, 80, 102, 127, 165, 174, 182, 183, 235, 251], "ζ = 1": [39, 48, 58, 58, 59, 80, 80, 100, 126, 166, 174, 183, 183, 245, 248]}}, "density_of_states": {"bin_width_cm-1": 20, "percent_of_modes": [0, 2, 10, 14, 13, 11, 8, 2, 13, 12, 5, 6, 4]}, "mean_frequency_cm-1": 131, "mean_frequency_by_element_cm-1": {"Sc": 178, "Te": 99}, "debye_temperature_of_the_mean_frequency_K": 251, "widest_gap_cm-1": 12, "branch_groups": [{"branches": 9, "range_cm-1": [0, 146], "kinetic_energy_percent": {"Te": 88, "Sc": 12}}, {"branches": 6, "range_cm-1": [158, 260], "kinetic_energy_percent": {"Sc": 82, "Te": 18}}], "zero_point_energy_meV_per_atom": 24.4, "vibrational_free_energy_meV_per_atom": {"50 K": 23, "100 K": 17, "200 K": -7, "298 K": -44, "600 K": -199, "1000 K": -464}, "vibrational_entropy_J_per_K_mol_atoms": {"50 K": 6.1, "100 K": 16.2, "200 K": 30.7, "298 K": 40.1, "600 K": 57.2, "1000 K": 69.8}, "isochoric_heat_capacity_J_per_K_mol_atoms": {"50 K": 10.4, "100 K": 18.4, "200 K": 22.9, "298 K": 24.0, "600 K": 24.7, "1000 K": 24.9}, "isochoric_specific_heat_at_298_K_J_per_g_K": 0.254, "mean_on_site_force_constant_N_per_m": {"Sc": 91, "Te": 89}, "rms_displacement_along_one_axis_at_298_K_Å": {"Sc": 0.101, "Te": 0.106}, "rms_displacement_along_one_axis_at_0_K_Å": {"Sc": 0.05, "Te": 0.041}, "rms_displacement_by_axis_at_298_K_Å": {"Sc": {"a": 0.096, "b": 0.101, "c": 0.107}, "Te": {"a": 0.094, "b": 0.12, "c": 0.101}}}, "structure": {"cell": {"a": 4.085, "b": 5.829, "c": 12.594}, "sites": [["Sc", "4i", 0, 0, 0.1639], ["Te", "2b", 0, 0.5, 0.5], ["Te", "4j", 0.5, 0, 0.3276]], "relaxed_in": "r²SCAN+rVV10", "starting_structure": "a calculated one from the Alexandria database"}, "ground_state": {"method": "r²SCAN+rVV10", "program": "dft", "energy_above_hull_meV_per_atom": 36, "magnetic_order": "none"}, "notes_on_the_results": {"notes": ["With so small a gap the electrons are smeared by 0.15 eV, as a metal's are, which can put some of them across it.", "The zone's boundary is listed only where a wave doubles the cell. The softest mode there has 91% of its kinetic energy on Te. Te moves furthest.", "The remaining notes are on the crystal's structure and ground state.", "The crystal lies 36 meV per atom above another structure of this formula, a measured one (COD 9008008) in space group Fddd.", "In r²SCAN+rVV10, a gap as narrow as this crystal's is often half the real one, or less."]}, "run_times": {"this_property": ["r²SCAN+rVV10 single point (5 atoms, 576 k-points): 20 s on 4 vCPUs (AMD EPYC).", "r²SCAN+rVV10 single point, 26 runs: from 17 s (5 atoms, 576 k-points) to 37 s (10 atoms, 288 k-points) on 16 vCPUs (AMD EPYC), summing to 12 min.", "phonopy, phonon spectrum and thermal properties from given force constants (5 atoms): 2 s on 4 vCPUs (AMD EPYC).", "phonopy, phonon density of states from given force constants (5 atoms): 2 s on 4 vCPUs (AMD EPYC).", "phonopy, phonon dispersion from given force constants (5 atoms): 2 s on 4 vCPUs (AMD EPYC).", "Together these used 3.2 vCPU-hours."]}}